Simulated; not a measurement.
{"formula": "YPtZn", "space_group": "Cmcm", "property": "optical response and colour of a metal", "method": {"name": "r²SCAN", "program": "dft", "known_error": "In our tests on 21 metals, its reflectance near 633 nm missed the measured one by 4 percentage points in the median, but by 19 to 28 in copper, TiN and AuAl₂, and in an earlier test by 38 in VN."}, "notes": ["The spectrum is that of independent particles, without local fields or spin–orbit coupling. The free electrons' damping isn't calculated, but taken as 0.1 eV. The transitions between bands are smeared by 0.1 eV, and their lifetimes, which would smooth peaks and dips, are left out.", "A reflectance is a flat surface's at normal incidence, and the colour is that of its mirror reflection in daylight. They and ε are means over polarisations. The film is free-standing and has that mean ε, and the sunlight is AM1.5G. The sphere is far smaller than the wavelength, and a value for a range is a mean over photon energy. The dip is the lowest clear local minimum from 390 to 750 nm, and its place is only rough.", "The lowest plasmon is taken as the first energy at which ε₁ rises through zero with an ε₂ under 2, or under 5 if that zero is sharp. The strongest peak of energy loss can lie far higher. Over 8 eV ε₁ often grazes zero, so the plasmon can be many eV wide, and another zero could have counted. Its energy hasn't been tested against measurement."], "caution": "The crystal's structure or ground state is in some doubt; see the notes after the results.", "structure": {"cell": {"a": 4.276, "b": 9.904, "c": 5.492}, "sites": [["Y", "4c", 0, 0.2924, 0.25], ["Pt", "4c", 0, 0.5931, 0.25], ["Zn", "4a", 0, 0, 0]], "relaxed_in": "r²SCAN", "starting_structure": "a calculated one, made by putting other elements into a structure from the Materials Project or the Crystallography Open Database and relaxing it with the learned potential PET-OMat"}, "values": {"unscreened_plasma_energy_of_free_electrons_eV": 5.01, "least_unscreened_plasma_energy_over_polarisations_eV": 3.86, "polarisation_of_plasmon_and_onset": "along a", "lowest_plasmon_eV": 12.56, "interband_onset_eV": null, "reflectance_percent": {"450 nm": 40, "550 nm": 53, "633 nm": 59, "650 nm": 59}, "permittivity_at_633_nm": {"ε1": -5.9, "ε2": 14}, "dip_in_reflectance": {"wavelength_nm": 420, "reflectance_percent": 34}, "interband_ε2": {"0.5 eV": 38, "0.75 eV": 37, "1 eV": 29, "1.25 eV": 24, "1.5 eV": 18, "2 eV": 13, "3 eV": 8.2, "5 eV": 8.3}, "plasmonic_quality_−ε1/ε2_at_633_nm": 0.42, "colour_CIELAB": {"L*": 78, "a*": -1, "b*": 14, "C*": 14}, "sunlight_absorbed_by_an_opaque_piece_percent": 40, "daylight_through_a_10_nm_film_percent": 37, "width_of_hyperbolic_range_eV": 0.0, "absorption_of_a_small_sphere_in_water_um2_per_um3": {"400 to 700 nm": 24, "700 to 1350 nm": 5.9}, "mean_interband_ε2_from_800_to_2500_nm": 29}, "ground_state": {"method": "r²SCAN", "program": "dft", "energy_above_hull_meV_per_atom": 25, "magnetic_order": "none"}, "notes_on_the_results": {"notes": ["The free electrons' plasma energy is 5.01 eV (6.2 along a, 3.9 along b and 4.6 along c). The plasmon is given for light polarised along a, where the crystal conducts best. That polarisation's ε₁ first rises through zero at 2.81 eV, but with an ε₂ of 4.8 that is too damped to count as a plasmon. With such a loss a zero counts only if its width is under a fifth of its energy, and this one's width is 0.73 eV. The lowest zero that is sharp, or has little loss, is the plasmon at 12.56 eV.", "Up to 8 eV, the mean ε₂ of the transitions between bands has a local peak of 9.5 at 3.8 eV. For light polarised along a, the ε₂ of the transitions between bands is already over 1 at 0.3 eV, the lowest energy that is looked at, so no onset is given. A clear window, in which it stays under 1 just above the plasmon, is looked for only where the plasmon lies under 5 eV.", "At 633 nm, by axis, ε is −11 + 12i along a, −2.6 + 12i along b and −4.1 + 18i along c. Depending on the polarisation, it reflects 68% along a, 50% along b and 57% along c, a contrast of 18 points.", "Between 0.5 and 5 eV, a small sphere of it in water absorbs with its most prominent peak at 2.69 eV, where its cross-section for each volume is 35 μm² per μm³ and ε is −1.5 + 4.8i for the polarisation that absorbs most. By 5 eV that cross-section has risen further, to 59. The sphere's plasmon needs ε₁ near −3.5 and a small ε₂.", "From 3.28 eV to 5.04 eV, ε₁ is negative for one polarisation and positive for another, and that is the widest of several such stretches. But to count as hyperbolic it has to be larger in size than ε₂ in both, and no such range is 0.05 eV wide. Within that stretch it comes nearest at 4.73 eV, where ε is −2.1 + 11i along a, 0.27 + 7.8i along b and 1.6 + 8.1i along c.", "The remaining notes are on the crystal's structure and ground state.", "The crystal lies 25 meV per atom above another structure of this formula, one built by analogy with a form of ErPtZn, in space group Pnma."]}, "run_times": {"this_property": ["r²SCAN single point with independent-particle optics (6 atoms, 480 k-points, 240-point k-mesh for the optics, 98 bands, k·p interpolation between the k-points): 80 s on 4 vCPUs (Intel Xeon)."]}}